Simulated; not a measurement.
{"formula": "Zr3FeIr2Ga2Al", "space_group": "Cm", "property": "magnetic ground state among collinear orders", "method": {"name": "r²SCAN", "program": "dft", "known_error": "On metals of V to Ni other than oxides and halides in our tests, it told rightly whether a magnet has a net moment or is an antiferromagnet in 82 of 96, made strong magnets' net moments 14% too large on average, and gave moments to 13 of 22 that have no magnetic order. Its competing phases and elements may have used any of our builds. Put on one zero, their energies agreed within 0.13 meV per atom in nine of ten, but about one magnetic run in fifty ended in another state."}, "notes": ["The moments are spins alone, and a site's is that within a sphere whose radius is about 0.4 of its atom's shortest bond.", "A label such as Zr2 counts that element's sites, in the structure's order.", "The values with spin–orbit coupling rest on a further run, with no atom moved and the spins started along c. All the others leave it out.", "Moments that are too large can reverse the polarisation's sign, as they do in iron.", "r²SCAN puts the magnetic metals Cr, Fe and Co too low in energy beside many of their compounds, so one that has been made can seem unstable, most of all where that element is among its competing phases.", "In our tests r²SCAN made most magnetic metals' net moments too large, a few by over half. A weak moment can be several times too large, and even a large one may not be real."], "caution": "Some of these results are doubtful; see the notes after them.", "values": {"magnetic_order": "ferromagnetic", "kind_of_order_is_decided_in_this_method": false, "net_moment_μB_per_formula_unit": 1.99, "magnetisation_T": 0.15, "site_moments_μB": {"Zr2": -0.04, "Zr1": -0.03, "Zr3": -0.03, "Fe": 2.24, "Ir1": -0.04, "Ir3": -0.04, "Ir2": -0.04, "Ir4": -0.04}, "spin_polarisation_at_fermi_level_percent": -73, "with_spin_orbit": {"sizes_of_spin_moments_μB": {"Fe": 2.23}, "net_spin_moment_μB_per_formula_unit": 1.96}, "without_it_on_the_same_k_points": {"sizes_of_spin_moments_μB": {"Fe": 2.24}, "net_spin_moment_μB_per_formula_unit": 1.97}, "list_of_orders_from_another_structure_or_filling": [{"order": "spins opposed in half of the Fe–Fe pairs at 3.39 Å and 2/3 at 7.19 Å", "energy_meV_per_magnetic_atom": -39}, {"order": "spins opposed in none of the Fe–Fe pairs at 3.39 Å and 2/3 at 7.19 Å", "energy_meV_per_magnetic_atom": -38}, {"order": "spins opposed in half of the Fe–Fe pairs at 3.39 Å and 1/3 at 7.19 Å", "energy_meV_per_magnetic_atom": -30}, {"order": "spins opposed in all of the Fe–Fe pairs at 3.39 Å and 2/3 at 7.19 Å", "energy_meV_per_magnetic_atom": -25}, {"order": "parallel spins", "energy_meV_per_magnetic_atom": 0}]}, "structure": {"cell": {"a": 14.712, "b": 6.42, "c": 7.384, "beta": 119.92}, "sites": [["Zr", "4b", 0, 0.2471, 0], ["Zr", "4b", 0.1177, 0.2528, 0.6129], ["Zr", "4b", 0.3065, 0.2512, 0.2259], ["Fe", "4b", 0.3078, 0.2936, 0.6126], ["Ir", "2a", 0.14, 0, 0.9434], ["Ir", "2a", 0.4717, 0, 0.2826], ["Ir", "2a", 0.6362, 0, 0.94], ["Ir", "2a", 0.9756, 0, 0.2856], ["Ga", "2a", 0.1776, 0, 0.3503], ["Ga", "2a", 0.3088, 0, 0.8759], ["Ga", "2a", 0.6653, 0, 0.3279], ["Ga", "2a", 0.808, 0, 0.8976], ["Al", "2a", 0.4383, 0, 0.6128], ["Al", "2a", 0.9505, 0, 0.6134]], "relaxed_in": "r²SCAN", "starting_structure": "a calculated one from the Open Quantum Materials Database"}, "ground_state": {"method": "r²SCAN", "program": "dft", "energy_above_hull_meV_per_atom": 55}, "notes_on_the_results": {"notes": ["By their coarse meshes of k-points, the list's energies can be several meV off.", "The polarisation is averaged over about 0.1 eV, and is negative since it favours the minority spin.", "The crystal's relaxation began in space group Amm2 with 9 atoms in the primitive cell, and didn't keep that symmetry.", "The magnetic order is undecided, since an order that lay near or below parallel spins in rougher runs has no final run on this structure. The values are for the lowest that has one.", "This is the lowest state found from 16 collinear starts. The list's distances and energies, per Fe, are from rougher runs with fewer k-points, on the structure to which parallel spins first relaxed. With the two compared states relaxed and with the full k-points, the best other state lies 83 meV per Fe higher. The list leaves out further states, from −20 up.", "Parallel spins gain 202 meV per Fe by a distortion that changes the crystal's symmetry, to which an opposed order led.", "Another order, which lay 38 meV per Fe below parallel spins in the rougher runs, has no final run on this state's structure. So their lead may be smaller.", "The list is from before parallel spins gained 202 meV per Fe, so its differences hold much of that gain, and aren't couplings of the spins."]}}